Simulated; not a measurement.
{"formula": "Rb3U2NpO9", "space_group": "P-3m1", "property": "band gap", "method": {"name": "HSE06, without phonons or spin–orbit coupling", "program": "dft", "known_error": "We have no test on such magnets, and in our tests on four magnetic dioxides of actinides HSE06 missed the measured gap by 0.3 eV on average."}, "notes": ["Whether the gap is direct is judged in the zone of the magnetic cell, which is twice as large as the crystal's primitive cell and folds its bands.", "Spin–orbit coupling, which is left out, splits a partly filled f shell, and may change this gap markedly.", "The remaining notes are on the crystal's structure and ground state.", "A partly filled 5f shell has several states in r²SCAN, and a calculation can end in one that is up to 0.1 eV per atom above the lowest, with another gap and another ranking of the magnetic orders.", "The ground state's moments on uranium and neptunium are the spins alone, without the orbital moments that spin–orbit coupling brings. The real moments on uranium and neptunium, and their order, may be quite different, or they may vanish.", "r²SCAN puts the filled 5f levels of uranium and neptunium too high and the empty ones too low, so the real gap may be much wider than r²SCAN's, as it was by 1.5 to 2 eV in our tests of three dioxides.", "r²SCAN can choose the wrong magnetic order, or give one to a crystal that really has none."], "caution": "The crystal's structure or ground state is in some doubt; see the notes after the results.", "values": {"band_gap_eV": 3.12, "gap_type": "direct", "least_direct_gap_eV": 3.12, "band_gap_with_spin_orbit_eV": null}, "structure": {"cell": {"a": 6.122, "c": 7.499}, "sites": [["Rb", "1a", 0, 0, 0], ["Rb", "2d", "1/3", "2/3", 0.3337], ["U", "2d", "1/3", "2/3", 0.8331], ["Np", "1b", 0, 0, 0.5], ["O", "3e", 0.5, 0, 0], ["O", "6i", 0.1663, 0.8337, 0.6663]], "relaxed_in": "r²SCAN", "starting_structure": "a calculated one from the Alexandria database"}, "ground_state": {"method": "r²SCAN", "program": "dft", "energy_above_hull_meV_per_atom": 19, "band_gap_eV": 0.89, "band_gap_with_spin_orbit_eV": 0.65, "magnetic_order": "antiferromagnetic"}, "notes_on_the_results": {"notes": ["HSE06 with spin–orbit coupling isn't set up here for magnets. The change that the coupling makes in r²SCAN would leave a gap of 2.88 eV, but what it does to this partly filled shell there needn't hold in HSE06.", "The remaining notes are on the crystal's structure and ground state.", "In its magnetic order, a distortion strains the crystal by up to 0.3% and shifts atoms by up to 0.09 Å, which is averaged out in the structure that is given."]}, "run_times": {"this_property": ["HSE06 single point with band energies (30 atoms, 18 k-points, bands at 6 k-points, spin-polarised): 15 min on 16 vCPUs (Intel Xeon).", "PBEsol+U single point, 2 runs (30 atoms, 8 k-points, spin-polarised): 89 s to 1.9 min each on 4 vCPUs (Intel Xeon).", "PBEsol+U search for the lowest filling of the orbitals (30 atoms, 8 k-points, spin-polarised, light settings): 14 min on 4 vCPUs (Intel Xeon).", "HSE06 single point with band energies, with its SCF unconverged, 2 runs (30 atoms, 18 k-points, bands at 6 k-points, spin-polarised): 5.8 to 11 min each on 16 vCPUs (Intel Xeon).", "Together these used 9.7 vCPU-hours."]}}